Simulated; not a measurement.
{"formula": "FrZnNiF6", "space_group": "Imma", "property": "refractive index and optical absorption", "method": {"name": "r²SCAN+U by independent particles, moved to HSE06's gap, without excitons, local fields, phonons or spin–orbit coupling", "program": "dft", "known_error": "We have no test on magnets, and in our tests on 54 other crystals with direct gaps over 1.2 eV, it missed the refractive index measured below the gap by 3% on average."}, "notes": ["The onsets share the error of HSE06's gap. In our tests on 44 magnetic insulators of 3d metals, HSE06 missed the measured gap, mostly an edge of absorption, by 0.7 eV on average, and was usually too wide.", "The remaining notes are on the crystal's structure and ground state.", "Nearly all the compounds of Fr from which the hull is built are copies of like elements' compounds, so a missing competing phase is likelier than usual.", "In our tests on five chlorides and bromides, the gap in r²SCAN with a U was up to 1.5 eV too narrow. We have tested no fluoride, whose gap may be several eV too narrow.", "r²SCAN+U can choose the wrong magnetic order, or give one to a crystal that really has none."], "caution": "Some of these results are doubtful; see the notes after them.", "values": {"refractive_index_at_long_wavelengths": 1.68, "electronic_permittivity": 2.82, "refractive_index_at_589_nm": 1.74, "refractive_index_at_589_nm_by_polarisation": {"along a": 1.79, "along b": 1.65, "along c": 1.79}, "birefringence_at_long_wavelengths": 0.107, "birefringence_at_589_nm": 0.138, "abbe_number": 11, "onset_of_direct_absorption_at_1_per_μm_eV": 3.04, "onset_above_band_gap_eV": 0.11, "onset_of_direct_absorption_at_10_per_μm_eV": 3.37, "direct_absorption_at_589_nm_per_μm": 0, "efficiency_of_an_ideal_solar_cell_0.5_μm_thick_by_direct_absorption_percent": 4.1}, "structure": {"cell": {"a": 7.151, "b": 7.479, "c": 10.137}, "sites": [["Fr", "4e", 0, 0.25, 0.6287], ["Zn", "4c", 0.25, 0.25, 0.25], ["Ni", "4a", 0, 0, 0], ["F", "4e", 0, 0.25, 0.3252], ["F", "4e", 0, 0.25, 0.9358], ["F", "16j", 0.1821, 0.0505, 0.1207]], "relaxed_in": "r²SCAN+U (U = 2.4 eV on Ni)", "starting_structure": "a guess, made by putting other elements into another crystal's structure, with its cell estimated from like compounds, by learned potentials and a fit to DFT's volumes"}, "ground_state": {"method": "r²SCAN+U", "program": "dft", "energy_above_hull_meV_per_atom": 1, "magnetic_order": "antiferromagnetic"}, "notes_on_the_results": {"notes": ["Every transition is moved up by 1.85 eV, which makes the least direct gap 2.98 eV, as in HSE06. The band gap in HSE06 is 2.94 eV, and without phonons nothing is absorbed between the two.", "The transition across r²SCAN+U's least direct gap is forbidden or nearly so: its Kane energy 2|p|²/m is under 0.01 eV. No transition at that point up to 3.0 eV higher has a mean Kane energy of 1 eV.", "Some polarisation reaches 1 per μm at 2.99 eV, and at 3.08 eV all of them do, a spread of 0.09 eV. By axis, it is first reached at 3.08 eV along a, 2.99 eV along b and 3.06 eV along c.", "Up to 10 eV, the mean ε₂, smoothed by 0.1 eV, has peaks of 2.2 at 3.5 eV, 1.3 at 5.4 eV, 2.0 at 5.8 eV and 1.4 at 7.1 eV.", "Sunlight (AM1.5G) offers 2.2 mA/cm² above the band gap of 2.94 eV, of which a film 500 nm thick on a mirror, with no reflection at its front, absorbs 1.7. With only the radiative loss of a perfect absorber with that gap, a film's efficiency would be 4.1%. That is as uncertain as the absorption near the edge.", "The shift exceeds the gap that it corrects, so the strength of the absorption near the edge is uncertain. Where that absorption is strong, the index is uncertain too, even at long wavelengths. In a magnet one shift for all transitions is crude, and those within an ion's own shell, which colour many such crystals, are missing."]}, "run_times": {"this_property": ["HSE06 single point with band energies (36 atoms, 8 k-points, bands at 2 k-points, spin-polarised): 59 s on 32 vCPUs (Intel Xeon).", "r²SCAN+U single point with independent-particle optics, 2 runs (36 atoms, 72 k-points, spin-polarised): 98 s (1 k-point for the optics, 67 empty bands) and 49 min (133 empty bands, k·p interpolation between the k-points) on 16 vCPUs (Intel Xeon).", "Together these used 14 vCPU-hours."]}}